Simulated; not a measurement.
{"material": "amorphous SiO₂/largely crystalline HfO₂ with an oxide layer of 75% Li and 25% Sr", "family": "dipole layers between amorphous silica and largely crystalline hafnia", "design": {"dopant": "Sr", "codopant": "Li", "share": 75}, "added_cations_1e14_per_cm2": {"Li": 5.44, "Sr": 1.81}, "method": "Learned potentials made this structure. NEP89 quenched the two films, and PET-MAD relaxed them, and then, with every mass set to 25 u, melted the middle of the stack at 5000 K, held it at 3200 K for 4.5 ps, cooled it to 1400 K in 9 ps and then to 100 K, and relaxed it. r²SCAN at 500 eV (PAW, Γ point, dipole correction) then relaxed it for up to 12 steps, towards 0.12 eV/Å. Atoms tagged 0 stayed where the potentials put them, and those tagged 2 moved as one body. The undoped stacks' and crystalline oxides' values were calculated beforehand in the DFT code, with the same PAW files. A threshold shift is the vacuum step of a blank, which is the same stack with a layer of HfO₂, less this stack's.", "check_against_measurements": "This method missed its check: for six elements, differences between mean shifts were 0.32 V off, where 0.25 was allowed and predicting no change gives 0.44. That supports a large change's direction, and not its size. The other quantities are unchecked. No measured shift was compared for Li. Measured with Sr alone, in other stacks: the most negative of five caps of unknown dose (Kirsch et al., Applied Physics Letters, 2008), whose shifts were 0.25 to 0.6 V in size (Sivasubramani et al., VLSI Symposium 2007).", "limits": "There is no silicon channel, gate metal or fixed charge, and the layer was put at the interface by hand. The potentials have no explicit long-range electrostatics. PET-MAD's energies favour large dipoles more than r²SCAN's do, so it probably exaggerates differences between layers. The slab's free faces can set its gap. The melt's height is fixed by an assumed volume for each oxide, which the added thickness mostly repeats.", "note": "This is one small glass. Its step scatters from glass to glass by 0.6 to 1.2 V, depending on the layer, so only the mean of many is a prediction. A state's shares are as the DFT code divides it among the atoms, and another division would give other shares.", "zero_of_the_shifts": "The blank only adds HfO₂ to HfO₂, which should shift nothing, yet its vacuum step lies 0.26 ± 0.05 V from that of the stack with no layer, for an unknown cause. So the zero of these shifts is unsure by about that much, and those from the blank were mostly more negative than the measured ones.", "threshold_shift_of_all_cells_V": {"mean": -1.035, "standard_error": 0.076, "cells": 128, "mean_from_the_stack_with_no_layer": -0.77}, "r2SCAN": {"vacuum_step_hafnia_less_silica_eV": -0.948, "slab_gap_eV": 3.869, "highest_filled_state_shares": {"Si": 0.05, "O": 0.93, "Hf": 0.0, "Li": 0.02, "Sr": 0.0}, "lowest_empty_state_shares": {"Si": 0.0, "O": 0.38, "Hf": 0.61, "Li": 0.0, "Sr": 0.0}, "threshold_shift_V": -0.425, "largest_force_left_eV_per_angstrom": 1.33, "dopants": {"Li": {"effective_coordination_number": 2.75, "oxygen_bond_angstrom": 1.977, "share_of_its_oxygens_on_Si": 0.81, "share_of_its_oxygens_on_Hf": 0.25}, "Sr": {"effective_coordination_number": 5.08, "oxygen_bond_angstrom": 2.523, "share_of_its_oxygens_on_Si": 0.8, "share_of_its_oxygens_on_Hf": 0.3}}, "Si_O_Si_bridges": 41, "oxygens_on_one_Si": 14, "O_O_bonds": 0}, "structure_from_the_learned_potentials": {"cell_angstrom": [10.5, 10.5, 28.0], "elements": "Si Si Si O Si O Si O O O O Si Si Si Si O O Si O Si Si O O Si O Si O O Si O O Si O Si O Si Si O Si Si Si O O O O O O O O Si O O O O Si O O O O O O O O O O O O O O O O O O Hf Hf O O O O O O O O O Hf O O O O O O O O Hf O O O Hf O Hf O O Hf O Hf Hf Hf O O O Hf O O Hf Hf O O Hf O O Hf Hf O O O Hf Hf O O Hf Hf O Hf O O O O Hf Hf O O Hf O O Li Sr O Sr O Li Li O Li O Li Li O", "tags": "1011110001110111010111011010011010000100011100000101010010010000010101112111121121112221222121112212112211222222221122221121211112112121121212211111111111111", "positions_angstrom": [[2.74, 6.409, 11.7], [4.583, 10.281, 6.39], [5.494, 5.013, 12.389], [1.904, 8.542, 15.127], [9.519, 6.904, 14.95], [4.822, 1.656, 11.848], [7.96, 3.932, 8.775], [3.571, 0.845, 5.632], [2.392, 4.998, 7.894], [9.019, 2.272, 12.48], [6.126, 6.896, 9.977], [6.717, 7.771, 13.924], [2.43, 1.911, 6.148], [1.245, 8.452, 13.616], [4.55, 2.809, 10.787], [2.71, 0.621, 9.882], [4.439, 0.126, 7.992], [1.652, 3.614, 11.756], [9.932, 1.533, 7.648], [9.322, 2.593, 10.99], [7.326, 0.141, 15.071], [5.484, 4.06, 11.083], [4.771, 2.489, 9.17], [7.244, 6.958, 11.196], [5.463, 6.881, 14.425], [3.667, 1.329, 8.794], [2.995, 6.65, 10.084], [2.744, 3.464, 5.72], [8.448, 7.494, 6.946], [7.991, 6.9, 14.469], [5.369, 4.202, 13.805], [3.612, 7.319, 6.677], [1.625, 5.231, 11.914], [7.721, 10.218, 6.208], [0.664, 5.128, 6.028], [2.115, 6.365, 8.725], [6.062, 6.389, 8.415], [6.638, 9.245, 14.589], [2.249, 4.91, 6.269], [8.604, 1.15, 8.502], [9.87, 1.815, 6.044], [2.072, 0.112, 16.745], [0.373, 8.755, 10.214], [8.761, 7.018, 10.625], [9.361, 3.34, 5.707], [0.924, 1.578, 5.579], [7.606, 2.42, 8.317], [9.434, 7.773, 8.224], [8.337, 8.736, 5.906], [10.06, 7.518, 9.694], [4.711, 6.505, 7.555], [0.918, 9.927, 13.13], [7.852, 10.403, 7.821], [10.417, 7.523, 13.769], [9.651, 4.77, 6.45], [9.295, 4.494, 8.023], [0.604, 6.279, 9.311], [6.132, 10.405, 5.863], [3.072, 6.178, 5.62], [4.17, 5.943, 12.283], [4.128, 8.732, 6.09], [7.008, 7.414, 7.64], [8.808, 6.131, 6.116], [6.715, 4.896, 8.405], [2.352, 7.602, 7.686], [10.036, 5.419, 15.357], [8.712, 0.802, 5.465], [6.889, 8.107, 12.308], [2.51, 1.845, 7.776], [9.157, 1.216, 10.026], [6.963, 5.666, 12.172], [8.414, 3.78, 10.324], [8.838, 1.723, 22.462], [8.538, 10.346, 18.36], [0.89, 8.901, 16.912], [2.275, 4.969, 18.43], [4.827, 1.8, 18.829], [8.808, 3.474, 20.508], [4.65, 0.24, 16.803], [2.328, 8.779, 18.394], [1.154, 8.709, 22.535], [10.095, 8.744, 18.857], [7.566, 5.76, 18.018], [10.121, 3.24, 16.816], [4.963, 5.211, 20.992], [8.842, 8.715, 22.471], [8.805, 10.462, 20.515], [9.568, 7.787, 16.347], [6.082, 3.464, 20.695], [3.592, 1.715, 22.474], [8.811, 6.973, 20.506], [2.294, 1.688, 18.76], [0.838, 6.967, 20.706], [3.483, 3.362, 18.311], [4.748, 3.626, 16.697], [9.99, 5.133, 18.741], [3.594, 8.706, 22.462], [7.552, 6.964, 22.088], [1.206, 6.853, 17.357], [10.218, 5.219, 20.993], [1.746, 2.809, 13.131], [4.788, 8.572, 18.92], [7.547, 3.469, 22.088], [3.559, 6.944, 20.514], [6.046, 7.015, 18.345], [3.505, 0.0, 18.356], [10.218, 8.714, 21.005], [3.553, 10.468, 20.517], [3.554, 3.455, 20.508], [3.592, 5.202, 22.468], [10.219, 1.716, 21.0], [1.152, 1.717, 22.53], [1.149, 5.217, 22.526], [7.55, 10.466, 22.096], [3.044, 6.869, 18.459], [7.58, 8.398, 18.393], [0.83, 3.466, 20.709], [2.303, 10.462, 22.105], [6.403, 8.712, 22.519], [0.832, 10.464, 20.722], [8.652, 3.408, 18.294], [4.581, 5.33, 15.442], [6.397, 5.215, 22.517], [10.059, 0.005, 17.011], [8.839, 5.223, 22.459], [1.04, 4.891, 16.694], [6.08, 1.792, 17.063], [8.748, 0.528, 14.538], [6.306, 1.436, 14.921], [2.302, 6.958, 22.099], [9.174, 6.979, 18.288], [2.103, 3.075, 16.639], [4.962, 1.716, 20.998], [7.435, 3.304, 16.742], [6.4, 1.722, 22.521], [9.978, 1.755, 18.906], [7.334, 0.081, 16.728], [4.97, 8.71, 20.995], [0.821, 1.618, 17.384], [6.078, 10.465, 20.711], [2.961, 3.251, 10.841], [2.302, 3.462, 22.097], [6.084, 6.961, 20.697], [4.816, 5.407, 18.964], [2.479, 3.322, 14.725], [2.666, 0.676, 12.247], [0.436, 3.001, 10.783], [8.663, 3.122, 14.66], [2.296, 7.729, 12.54], [9.755, 0.391, 13.07], [3.509, 9.716, 15.64], [7.495, 1.646, 18.631], [1.058, 1.838, 9.226], [2.642, 5.198, 15.334], [5.697, 2.24, 13.385], [1.877, 9.393, 9.527], [4.5, 6.798, 16.953]]}, "structure_after_r2SCAN": {"cell_angstrom": [10.5, 10.5, 28.0], "elements": "Si Si Si O Si O Si O O O O Si Si Si Si O O Si O Si Si O O Si O Si O O Si O O Si O Si O Si Si O Si Si Si O O O O O O O O Si O O O O Si O O O O O O O O O O O O O O O O O O Hf Hf O O O O O O O O O Hf O O O O O O O O Hf O O O Hf O Hf O O Hf O Hf Hf Hf O O O Hf O O Hf Hf O O Hf O O Hf Hf O O O Hf Hf O O Hf Hf O Hf O O O O Hf Hf O O Hf O O Li Sr O Sr O Li Li O Li O Li Li O", "tags": "1011110001110111010111011010011010000100011100000101010010010000010101112111121121112221222121112212112211222222221122221121211112112121121212211111111111111", "positions_angstrom": [[2.934, 6.356, 11.584], [4.583, 10.281, 6.39], [5.636, 5.019, 12.303], [2.418, 8.871, 14.719], [10.061, 7.154, 14.876], [5.291, 1.672, 11.764], [7.96, 3.932, 8.775], [3.571, 0.845, 5.632], [2.392, 4.998, 7.894], [8.728, 2.261, 12.402], [6.167, 6.94, 9.973], [7.158, 7.88, 13.847], [2.43, 1.911, 6.148], [1.641, 8.616, 13.294], [4.728, 2.799, 10.784], [2.798, 0.746, 10.031], [4.439, 0.126, 7.992], [1.704, 3.63, 11.883], [9.932, 1.533, 7.648], [9.321, 2.619, 10.987], [7.946, 0.08, 14.885], [5.559, 4.149, 10.939], [4.771, 2.489, 9.17], [7.343, 6.964, 11.132], [5.936, 6.919, 14.226], [3.667, 1.329, 8.794], [3.151, 6.467, 9.98], [2.744, 3.464, 5.72], [8.448, 7.494, 6.946], [8.483, 7.161, 14.492], [5.548, 4.177, 13.684], [3.612, 7.319, 6.677], [1.764, 5.247, 11.901], [7.721, 10.218, 6.208], [0.664, 5.128, 6.028], [2.115, 6.365, 8.725], [6.062, 6.389, 8.415], [6.864, 9.335, 14.558], [2.249, 4.91, 6.269], [8.604, 1.15, 8.502], [9.87, 1.815, 6.044], [2.934, 0.344, 16.482], [0.092, 8.883, 10.314], [8.814, 6.851, 10.526], [9.361, 3.34, 5.707], [0.924, 1.578, 5.579], [7.606, 2.42, 8.317], [9.434, 7.773, 8.224], [8.337, 8.736, 5.906], [10.039, 7.554, 9.696], [4.711, 6.505, 7.555], [1.354, 10.002, 12.539], [7.852, 10.403, 7.821], [10.826, 7.717, 13.572], [9.651, 4.77, 6.45], [9.295, 4.494, 8.023], [0.659, 6.378, 9.398], [6.132, 10.405, 5.863], [3.072, 6.178, 5.62], [4.333, 5.972, 12.258], [4.128, 8.732, 6.09], [7.008, 7.414, 7.64], [8.808, 6.131, 6.116], [6.715, 4.896, 8.405], [2.352, 7.602, 7.686], [10.657, 5.734, 15.389], [8.712, 0.802, 5.465], [7.258, 8.187, 12.23], [2.51, 1.845, 7.776], [9.226, 1.242, 10.013], [7.087, 5.695, 12.112], [8.462, 3.811, 10.302], [9.725, 1.92, 22.255], [9.406, 10.553, 18.141], [1.686, 9.165, 16.633], [3.156, 5.239, 18.234], [5.695, 2.001, 18.621], [9.695, 3.671, 20.3], [5.528, 0.433, 16.603], [3.174, 9.023, 18.111], [2.04, 8.906, 22.328], [10.948, 9.009, 18.634], [8.48, 5.876, 17.938], [10.959, 3.424, 16.666], [5.849, 5.408, 20.785], [9.728, 8.912, 22.264], [9.692, 10.659, 20.308], [10.276, 8.137, 16.177], [6.969, 3.662, 20.488], [4.479, 1.913, 22.267], [9.698, 7.17, 20.299], [3.172, 1.877, 18.599], [1.725, 7.164, 20.499], [4.332, 3.585, 18.151], [5.597, 3.801, 16.562], [10.908, 5.323, 18.53], [4.481, 8.903, 22.255], [8.439, 7.161, 21.881], [1.91, 7.132, 17.223], [11.105, 5.416, 20.786], [1.64, 2.991, 13.368], [5.639, 8.722, 18.713], [8.434, 3.666, 21.881], [4.446, 7.142, 20.307], [6.926, 7.159, 18.15], [4.366, 0.213, 18.134], [11.105, 8.911, 20.798], [4.44, 10.665, 20.31], [4.44, 3.652, 20.301], [4.479, 5.399, 22.261], [11.106, 1.914, 20.793], [2.038, 1.914, 22.323], [2.036, 5.414, 22.319], [8.436, 10.663, 21.889], [3.888, 7.136, 18.28], [8.441, 8.548, 18.211], [1.717, 3.664, 20.502], [3.19, 10.66, 21.898], [7.29, 8.909, 22.312], [1.718, 10.661, 20.515], [9.462, 3.662, 18.068], [5.184, 5.432, 15.319], [7.284, 5.412, 22.31], [10.881, 0.294, 16.733], [9.726, 5.42, 22.252], [1.754, 5.139, 16.624], [6.934, 2.011, 16.834], [9.321, -0.031, 14.071], [7.21, 1.555, 14.73], [3.188, 7.156, 21.892], [10.082, 7.2, 18.092], [2.925, 3.33, 16.513], [5.848, 1.913, 20.791], [8.319, 3.474, 16.449], [7.286, 1.919, 22.314], [10.837, 1.935, 18.722], [8.172, 0.19, 16.525], [5.857, 8.907, 20.788], [1.712, 1.84, 17.239], [6.964, 10.663, 20.504], [3.129, 3.125, 11.241], [3.189, 3.66, 21.89], [6.971, 7.158, 20.49], [5.71, 5.566, 18.767], [2.999, 3.715, 14.526], [3.161, 0.992, 12.611], [0.471, 2.987, 10.959], [9.744, 2.697, 14.563], [2.55, 7.794, 12.203], [9.848, -0.21, 12.343], [4.754, 9.708, 15.414], [8.359, 1.859, 18.379], [1.055, 1.579, 9.288], [3.257, 5.479, 15.207], [6.885, 2.192, 12.894], [1.722, 9.587, 10.7], [5.312, 6.976, 16.786]]}, "run_times": ["melt and quench of 2 cells with the learned potential PET-MAD, 64 runs (157 atoms): 3,216 to 5,076 s each on 4 vCPUs (AMD EPYC).", "r²SCAN relaxation, 128 runs (157 atoms): 80 to 782 s each on 16 vCPUs (AMD EPYC, Intel Xeon).", "HSE06 single point, 4 runs (157 atoms): 375 to 654 s each on 16 vCPUs (AMD EPYC)."]}